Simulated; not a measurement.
{"formula": "Mg2Ru5GeSi2", "space_group": "P4/mbm", "property": "magnetic ground state among collinear orders", "method": {"name": "r²SCAN", "program": "dft", "known_error": "On metals with no moment on V to Ni or in an f shell in our tests, it told rightly whether a magnet has a net moment or is an antiferromagnet in 4 of 7, gave moments to 7 of 18 that have no magnetic order, and made weak magnets' moments several times too large. Its competing phases and elements may have used any of our builds. Put on one zero, their energies agreed within 0.13 meV per atom in nine of ten, but about one magnetic run in fifty ended in another state."}, "notes": ["The moments are spins alone, and a site's is that within a sphere whose radius is about 0.4 of its atom's shortest bond.", "A label such as Ru2 counts that element's sites, in the structure's order."], "caution": "Some of these results are doubtful; see the notes after them.", "structure": {"cell": {"a": 9.664, "c": 3.099}, "sites": [["Mg", "4g", 0.1689, 0.6689, 0], ["Ru", "2c", 0, 0.5, 0.5], ["Ru", "8j", 0.0732, 0.1957, 0.5], ["Ge", "2a", 0, 0, 0], ["Si", "4g", 0.3695, 0.8695, 0]], "relaxed_in": "r²SCAN", "starting_structure": "a calculated one from the Alexandria database"}, "values": {"magnetic_order": "antiferromagnetic", "kind_of_order_is_decided_in_this_method": false, "net_moment_μB_per_formula_unit": 0.0, "site_moments_μB": {"Ru2": [0.25, -0.25]}, "list_of_orders": [{"order": "the ground state's order (spins opposed in all of the Ru2–Ru2 pairs at 3.11 Å and none at 3.16 Å)", "energy_meV_per_magnetic_atom": -3.1}, {"order": "spins opposed in all of the Ru2–Ru2 pairs at 3.11 Å and all at 3.16 Å", "energy_meV_per_magnetic_atom": -2.8}, {"order": "parallel spins", "energy_meV_per_magnetic_atom": 0}, {"order": "spins opposed in none of the Ru2–Ru2 pairs at 3.11 Å and all at 3.16 Å", "energy_meV_per_magnetic_atom": 2.0}]}, "ground_state": {"method": "r²SCAN", "program": "dft", "energy_above_hull_meV_per_atom": 53}, "notes_on_the_results": {"notes": ["By their coarse meshes of k-points, the list's energies can be several meV off.", "The magnetic order is undecided, since the lowest states are too close to rank with confidence. One of them has a net moment of 1.5 μB per formula unit, and the values are for another. Spins are parallel out to 2.86 Å, and opposed in all of the Ru2–Ru2 pairs at 3.10 Å and in none at 3.16 Å. The spins form alternating (001) layers, 3.1 Å apart. DFT often gives a metal weak moments that the real one lacks, so this one's may not be real.", "This is the lowest state found from 36 collinear starts. The list's distances and energies, per magnetic atom, are from rougher runs with fewer k-points, on the structure relaxed from parallel spins. With the two compared states relaxed and with the full k-points, this state lies 2.4 meV per magnetic atom below parallel spins. The list leaves out the state without moments, which lies at +10.9. The atoms that count as magnetic here are 4/5 of the Ru."]}}